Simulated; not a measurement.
{"formula": "SiP", "space_group": "Cmc2_1", "property": "spontaneous polarisation and its reversal", "method": {"name": "r²SCAN+rVV10, by the Berry phase along a path from a relaxed non-polar structure, at 0 K", "program": "The DFT code, with our own scripts for that structure, the path, the branch and the barrier", "known_error": "In our tests on 22 ferroelectric phases, the polarisation at 0 K was typically 28% from the one measured at finite temperature and usually too high, by half or more in all five with barriers under 5 meV per atom. At worst it was 6.6 times the measured one in SrBi₂Ta₂O₉ and 3.5 times in Sn₂P₂S₆, or 1.9 and 2.3 times other published values, which we took up only after seeing those misses. No measurement tests the barrier or the field."}, "notes": ["The reference was relaxed with its symmetry held, and is given with its own axes, origin and order of sites.", "The reference is the top of the path. Another route could be easier.", "Of two possible references that were found, DFT was given only the one that a learned potential, PET-OMat, chose after relaxing each itself. No value here is the potential's.", "The remaining notes are on the crystal's structure and ground state.", "The gap in r²SCAN+rVV10 is typically 20 to 30% too narrow, by our tests."], "structure": {"cell": {"a": 3.518, "b": 20.508, "c": 13.827}, "sites": [["Si", "4a", 0, 0.0599, 0], ["Si", "4a", 0, 0.1707, 0.0416], ["Si", "4a", 0, 0.2021, 0.6129], ["Si", "4a", 0, 0.205, 0.4438], ["Si", "4a", 0, 0.4326, 0.9288], ["Si", "4a", 0, 0.4356, 0.0981], ["P", "4a", 0, 0.0004, 0.6401], ["P", "4a", 0, 0.1138, 0.3521], ["P", "4a", 0, 0.2311, 0.9018], ["P", "4a", 0, 0.3106, 0.6423], ["P", "4a", 0, 0.3444, 0.1897], ["P", "4a", 0, 0.4589, 0.3993]], "relaxed_in": "r²SCAN+rVV10", "starting_structure": "a measured one from the Crystallography Open Database"}, "values": {"spontaneous_polarisation_μC_per_cm2": 0, "switching_barrier_upper_bound_meV_per_atom": 3.2, "polar_well_depth_upper_bound_meV_per_atom": 3.2, "ideal_switching_field_upper_bound_MV_per_cm": null, "reference_band_gap_eV": 1.46, "reference_energy_above_the_crystal_meV_per_atom": 3.2, "reference_structure": {"space_group": "P2_1/c", "cell": {"a": 3.513, "b": 14.002, "c": 10.389, "beta": 99.15}, "sites": [["Si", "4e", 0.0606, 0.0205, 0.1108], ["Si", "4e", 0.3165, 0.0762, 0.6406], ["Si", "4e", 0.3159, 0.5909, 0.1346], ["P", "4e", 0.1233, 0.6178, 0.7314], ["P", "4e", 0.2279, 0.1668, 0.4583], ["P", "4e", 0.4204, 0.62, 0.3516]]}}, "ground_state": {"method": "r²SCAN+rVV10", "program": "dft", "energy_above_hull_meV_per_atom": 0, "magnetic_order": "none"}, "notes_on_the_results": {"notes": ["The polarisation is under 0.3 μC/cm², which the calculation doesn't resolve, and is given as 0. The polarisation is the change from the reference, a non-polar structure halfway to the reversed crystal, on the one branch that the Berry phase follows over 8 points of a path from there to the crystal, which are interpolated and not relaxed. It is the charge that this route carries, and one that moves other atoms, or turns whole molecules, can give another size or the opposite sign.", "No switching field is given, since that needs a clear barrier, and a polarisation that is sizeable and grows steadily all along the path.", "The path has a gap at every point that was calculated."]}, "run_times": {"this_property": ["The learned potential PET-OMat, screening of polarisation-switching paths (24 atoms, 2 paths): 25 s on 4 vCPUs (AMD EPYC).", "r²SCAN+rVV10 relaxation, 2 runs (24 atoms): 21 s (84 k-points, 2 steps) and 40 s (20 k-points, 7 steps) on 16 vCPUs (AMD EPYC).", "r²SCAN+rVV10 single point with band energies, 3 runs (24 atoms, 20 k-points): from 14 s (bands at 10 k-points) to 22 s (bands at 67 k-points) on 16 vCPUs, summing to 56 s.", "r²SCAN+rVV10 single point with Berry-phase polarisation, 8 runs (24 atoms, 128 k-points): 49 s to 2.4 min each on 16 vCPUs, summing to 12 min.", "Together these used 3.6 vCPU-hours."]}}